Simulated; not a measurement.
{"formula": "Sr3NbV2O9", "space_group": "P2", "property": "orbital make-up of the electronic states", "method": {"name": "r²SCAN+U (U = 1 eV on V), with Löwdin's projections of the states", "program": "our DFT code", "known_error": "In our tests on eleven compounds of Cr to Ni, VASP's U, which acts on other orbitals than our DFT code's, gave the d states 1 to 9 points more of the valence edge, in one made the lowest empty state another band's, and moved the d states' centre up by up to 0.4 eV and the anion's p down by up to 0.6 in the five where those were compared, while another choice of orbitals often changes a share by 10 to 60% of itself."}, "notes": ["Our DFT code projects the states on free atoms' orbitals, made orthogonal by Löwdin's method, and our own script averages over energy, so counts and shares are approximate.", "A shell's centre is the mean energy of the middle 80% of its filled states, over all its element's atoms, and its marks are the means around their 10% and 90% points. Its count includes its share of the bonds, so a formally empty shell has one too.", "What a shell has below the lowest energy that is counted, as in the 2s bands of N, O and F, is left out, so its count can be short.", "Energies are from the valence-band top, and states are counted down to −12 eV. A shell may have gaps between its marks, so its centre is a mean and needn't be a level. Weight in a distant band can pull a mark far out, and the centre too.", "The U lowers the filled states of the shell that it acts on and raises the empty ones, so these figures depend on its size.", "The shares of the highest filled and the lowest empty state are means over any states that are degenerate with them. Those within 0.3 eV can differ, since a flatter band nearby can outweigh that state.", "The rest of the states lies in shells that aren't named, such as most elements' outer s, or in no orbital, as between the atoms. Most metals' empty p shells aren't projected on, so their neighbours' counts and shares take in part of that weight.", "The empty d shell of Sr is projected on for the shares, and not for the counts.", "The d shell of Sr is wide enough to take in part of the neighbours' states, so its weight in the filled states can be too high.", "The remaining notes are on the crystal's structure and ground state.", "In our tests on oxides, the gap in r²SCAN with a U missed measured ones by 0.5 eV on average, and was about as often too wide as too narrow.", "r²SCAN+U can choose the wrong magnetic order, or give one to a crystal that really has none.", "With a U, an order of the d orbitals can distort a crystal far more than it really does."], "caution": "The crystal's structure or ground state is in some doubt; see the notes after the results.", "values": {"filled_shells": {"Nb 4d": {"electrons_per_atom": 2.6, "centre_eV": -5.54, "lower_mark_eV": -6.5, "upper_mark_eV": -3.4}, "V 3d": {"electrons_per_atom": 3.1, "centre_eV": -3.31, "lower_mark_eV": -6.0, "upper_mark_eV": -0.1}, "O 2p": {"electrons_per_atom": 5.1, "centre_eV": -4.07, "lower_mark_eV": -6.0, "upper_mark_eV": -2.3}}, "shares_within_0.3_eV_of_the_valence_band_top_percent": {"V 3d": 75, "O 2p": 19, "Nb 4d": 3, "Sr 4d": 2, "the rest": 1}, "shares_within_0.3_eV_of_the_conduction_band_bottom_percent": {"V 3d": 72, "O 2p": 19, "Nb 4d": 5, "Sr 4d": 2, "the rest": 2}, "shares_of_the_highest_filled_state_percent": {"V 3d": 74, "O 2p": 22, "Sr 4d": 1, "Nb 4d": 1, "the rest": 1}, "shares_of_the_lowest_empty_state_percent": {"V 3d": 67, "O 2p": 16, "Nb 4d": 11, "Sr 4d": 3, "the rest": 2}}, "structure": {"cell": {"a": 6.806, "b": 5.552, "c": 9.617, "beta": 90.1}, "sites": [["Sr", "1a", 0, 0, 0], ["Sr", "1b", 0, 0.4843, 0.5], ["Sr", "2e", 0.3281, 0.4897, 0.1663], ["Sr", "2e", 0.3305, 0.9942, 0.6654], ["Nb", "1c", 0.5, 0.9928, 0], ["Nb", "1d", 0.5, 0.4908, 0.5], ["V", "2e", 0.1538, 0.497, 0.8311], ["V", "2e", 0.156, 0.9899, 0.3343], ["O", "1a", 0, 0.4844, 0], ["O", "1b", 0, 0.9839, 0.5], ["O", "2e", 0.0045, 0.2366, 0.752], ["O", "2e", 0.0079, 0.73, 0.7531], ["O", "2e", 0.3297, 0.9933, 0.1663], ["O", "2e", 0.331, 0.2432, 0.417], ["O", "2e", 0.3314, 0.4924, 0.667], ["O", "2e", 0.3315, 0.7457, 0.9164], ["O", "2e", 0.3327, 0.7433, 0.4136], ["O", "2e", 0.3348, 0.2522, 0.9146]], "relaxed_in": "r²SCAN+U (U = 1 eV on V)", "starting_structure": "a calculated one from the Alexandria database"}, "ground_state": {"method": "r²SCAN+U", "program": "our DFT code", "energy_above_hull_meV_per_atom": 0, "magnetic_order": "antiferromagnetic"}, "notes_on_the_results": {"notes": ["The remaining notes are on the crystal's structure and ground state.", "The crystal's relaxation began in space group P-3m1 with 15 atoms in the primitive cell, and didn't keep that symmetry.", "Against the structure on which the magnetic orders were first compared, the lowest one's relaxation shifts atoms by up to 0.06 Å.", "The electrons with a U may settle in several states, and this is the lowest that a search found in this cell."]}, "run_times": {"this_property": ["Our DFT code, r²SCAN+U single point with density of states, 2 runs (60 atoms, 4×4×4 k-mesh, 7×7×7 k-mesh for the density of states, spin-polarised): 16 to 21 min each on 16 vCPUs (AMD EPYC).", "Of these, the runs added for the analysis of the shells (methods run: r²SCAN+U) used 5.7 vCPU-hours.", "Of these, the runs added for the analysis of the band edges (methods run: r²SCAN+U) used 4.2 vCPU-hours.", "A calculation may also rest on runs that weren't added for it."]}}